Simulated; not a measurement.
{"formula": "Y3PtSe2", "space_group": "Fddd", "property": "Bader charges", "method": {"name": "r²SCAN, with Bader's analysis of the density", "program": "our DFT code", "known_error": "In our tests on over 100 crystals, our DFT code's and VASP's mean charges of an element differed by 0.01 e in the median, and by about 0.3 e at most, in perchlorates, where our DFT code's match a calculation with all the electrons."}, "notes": ["A Bader charge is not an oxidation state: in a salt it's usually smaller, and in an alloy it also counts how the atoms share the space.", "Our own script averages the atoms' charges, and gives any maximum of the density on a bond between two like atoms of a non-metal or metalloid to those atoms.", "Electrons between the atoms, as in an electride, count as an atom's unless the density has a maximum there.", "The values leave out spin–orbit coupling."], "values": {"mean_charges_e": {"Y": 1.79, "Pt": -2.37, "Se": -1.51}, "mean_basin_volumes_Å3": {"Y": 15.7, "Pt": 35.5, "Se": 32.6}}, "structure": {"origin_choice": 2, "cell": {"a": 8.395, "b": 11.615, "c": 24.256}, "sites": [["Y", "16e", 0.3605, 0.125, 0.125], ["Y", "32h", 0.1177, 0.3655, 0.2117], ["Pt", "16g", 0.125, 0.125, 0.0416], ["Se", "16g", 0.125, 0.125, 0.3777], ["Se", "16g", 0.125, 0.125, 0.5445]], "relaxed_in": "r²SCAN", "starting_structure": "a calculated one from the Alexandria database"}, "ground_state": {"method": "r²SCAN", "program": "our DFT code", "energy_above_hull_meV_per_atom": 30, "magnetic_order": "none"}, "run_times": {"this_property": ["Our DFT code, r²SCAN single point with Bader charges (24 atoms, 144 k-points): 36 s on 16 vCPUs (Intel Xeon)."]}}